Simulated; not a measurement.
{"formula": "UOBr4", "space_group": "I4/m", "property": "band gap", "method": {"name": "HSE06, without phonons or spin–orbit coupling, but for the values that name the coupling", "program": "dft", "known_error": "In our three tests on gaps that end in an empty f level, HSE06 without spin–orbit coupling lay 0 to 1.1 eV above the measured optical gap."}, "notes": ["The change that spin–orbit coupling makes to the gap is from HSE06 made self-consistent with it.", "Coordinates of k are in the reciprocal axes of the conventional cell."], "values": {"band_gap_eV": 2.18, "gap_type": "indirect", "valence_top_at": "Γ", "conduction_bottom_at": "zone-boundary point k = (0.5, 0, 0.5)", "least_direct_gap_eV": 2.35, "least_direct_gap_at": "zone-boundary point k = (0.5, 0.5, 0.5)", "band_gap_with_spin_orbit_eV": 1.93, "least_direct_gap_with_spin_orbit_eV": 2.12}, "structure": {"cell": {"a": 9.433, "c": 4.08}, "sites": [["U", "2a", 0, 0, 0], ["O", "2b", 0, 0, 0.5], ["Br", "8h", 0.0729, 0.2694, 0]], "relaxed_in": "r²SCAN+rVV10", "starting_structure": "a calculated one, made by putting other elements into a structure from the Materials Project or the Crystallography Open Database and relaxing it with the learned potential PET-OMat"}, "ground_state": {"method": "r²SCAN+rVV10", "program": "dft", "energy_above_hull_meV_per_atom": 9, "band_gap_eV": 1.08, "band_gap_with_spin_orbit_eV": 0.84, "magnetic_order": "none"}, "run_times": {"this_property": ["HSE06 single point with band energies, 2 runs (6 atoms): 15 s (24 k-points, bands at 1 k-point) and 53 s (81 k-points, bands at 6 k-points) on 16 vCPUs (AMD EPYC).", "HSE06+SOC single point with band energies (6 atoms, 24 k-points, bands at 1 k-point): 72 s on 16 vCPUs (AMD EPYC).", "Together these used 37 vCPU-minutes."]}}